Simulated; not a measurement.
{"formula": "Na2TlBiBr6", "space_group": "R3", "property": "electric field gradients and quadrupole couplings", "method": {"name": "r²SCAN+rVV10", "program": "dft", "known_error": "In our tests on 74 crystals, 83 quadrupole couplings of various elements lay typically 10% from the measured ones, and within 25% four times in five, though small ones can be far off."}, "notes": ["The gradients are for atoms at rest. Vzz is the tensor's principal value of largest size. A coupling is the size of eQVzz/h, for the isotope's tabulated quadrupole moment Q (Stone, IAEA, INDC(NDS)-0833, 2021, and for Bi arXiv:2503.19488). A site's number counts its element's sites in the structure's order. The gradients are calculated with harder PAW data than usual, which can change the gradients at elements other than Bi by about a tenth.", "Spin–orbit coupling is left out, which can move the gradients at and beside Tl and Bi. In our tests it moved some heavy elements' by next to nothing, and Bi's in Bi₂Se₃ by over half.", "The remaining notes are on the crystal's structure and ground state.", "Without spin–orbit coupling, the gap in r²SCAN+rVV10 of a compound of Pb, Bi or Po can be far wider than the real one, as it is in PbTe and Bi₂Te₃.", "With spin–orbit coupling a gap in r²SCAN+rVV10 is usually too narrow, so it needn't be nearer the real one than the gap without."], "structure": {"cell": {"a": 7.489, "c": 20.328}, "sites": [["Na", "3a", 0, 0, 0], ["Na", "3a", 0, 0, 0.4824], ["Tl", "3a", 0, 0, 0.1952], ["Bi", "3a", 0, 0, 0.6749], ["Br", "9b", -0.0043, 0.3393, 0.4148], ["Br", "9b", 0.0152, 0.6076, 0.2518]], "relaxed_in": "r²SCAN+rVV10", "starting_structure": "a calculated one from the Alexandria database"}, "values": {"sites": {"Na1": {"Vzz_1e21_V_per_m2": 0.092, "asymmetry": 0.0, "isotope": "23Na", "quadrupole_coupling_size_MHz": 0.232, "highest_NQR_line_MHz": 0.116}, "Na2": {"Vzz_1e21_V_per_m2": 0.054, "asymmetry": 0.0, "isotope": "23Na", "quadrupole_coupling_size_MHz": 0.136, "highest_NQR_line_MHz": 0.068}, "Tl": {"Vzz_1e21_V_per_m2": 4.22, "asymmetry": 0.0}, "Bi": {"Vzz_1e21_V_per_m2": -1.5, "asymmetry": 0.0, "Vzz_axis": "along c", "isotope": "209Bi", "quadrupole_coupling_size_MHz": 15.3, "highest_NQR_line_MHz": 2.55}, "Br1": {"Vzz_1e21_V_per_m2": 20.4, "asymmetry": 0.31, "isotope": "79Br", "quadrupole_coupling_size_MHz": 152, "highest_NQR_line_MHz": 77.3}, "Br2": {"Vzz_1e21_V_per_m2": 20.9, "asymmetry": 0.17, "isotope": "79Br", "quadrupole_coupling_size_MHz": 156, "highest_NQR_line_MHz": 78.4}}}, "ground_state": {"method": "r²SCAN+rVV10", "program": "dft", "energy_above_hull_meV_per_atom": 33, "magnetic_order": "none"}, "notes_on_the_results": {"notes": ["By Löwdin's projections, Bi's p orbital along the axis of Vzz holds 0.67 electrons, and the two across it 0.66 each on average. These counts move charge from anions to cations, so they compare only between sites with like neighbours, and to about 0.03 electron. In our tests an imbalance of under 0.2 electron followed the gradient poorly."]}, "run_times": {"this_property": ["r²SCAN+rVV10 single point with electric field gradients (10 atoms, 5×5×5 k-mesh, 800 eV cutoff): 3.1 min on 4 vCPUs (Intel Xeon).", "r²SCAN+rVV10 single point (10 atoms, 5×5×5 k-mesh): 70 s on 4 vCPUs (Intel Xeon).", "Together these used 17 vCPU-minutes."]}}